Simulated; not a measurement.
{"formula": "BaNd2Mn2O7", "space_group": "I4/mmm", "property": "plasma frequency and Fermi velocity", "method": {"name": "r²SCAN+U (U = 1.7 eV on Mn)", "program": "Our DFT code and BoltzTraP2 26.3.1", "known_error": "In our tests on 28 metals, its plasma frequencies missed the measured ones by 13% in the median and were mostly too high, most of all in the magnets Fe and FeSn, at 1.7 and 2.6 times the measured."}, "notes": ["BoltzTraP2 interpolated the bands from 302 irreducible k-points. The sums over the Fermi surface are at 300 K, without spin–orbit coupling. The plasma frequency is Drude's, unscreened. All electrons are taken to have one mean free path λ, which isn't calculated. Correlations that make electrons heavier are left out.", "These figures depend on the U, and this method can leave a real Mott insulator metallic.", "These are the figures of the magnetic order that is given, and can change much with that order.", "The remaining notes are on the crystal's structure and ground state.", "Nd is calculated as trivalent, with its 4f electrons held in the core, so their moment and levels are left out. Its PAW file is pslibrary's, regenerated with an added f projector that was set by agreement with VASP.", "r²SCAN+U can choose the wrong magnetic order, or give one to a crystal that really has none."], "caution": "The crystal's structure or ground state is in some doubt; see the notes after the results.", "structure": {"cell": {"a": 3.91, "c": 20.527}, "sites": [["Ba", "2a", 0, 0, 0], ["Nd", "4e", 0, 0, 0.1819], ["Mn", "4e", 0, 0, 0.4005], ["O", "2b", 0, 0, 0.5], ["O", "4e", 0, 0, 0.2942], ["O", "8g", 0, 0.5, 0.1077]], "relaxed_in": "r²SCAN+U (U = 1.7 eV on Mn)", "starting_structure": "a calculated one from the Materials Project"}, "values": {"plasma_frequency_eV": 2.28, "rms_fermi_velocity_1e5_m_per_s": 5.73, "resistivity_times_mean_free_path_1e-16_ohm_m2": 56.1, "lowest_plasma_frequency_eV": 0.36, "highest_plasma_frequency_eV": 2.78, "resistivity_times_mean_free_path_along_best_axis_1e-16_ohm_m2": 37.8, "resistivity_times_mean_free_path_along_worst_axis_1e-16_ohm_m2": null, "spin_polarisation_of_current_percent": 100}, "ground_state": {"method": "r²SCAN+U", "program": "our DFT code", "energy_above_hull_meV_per_atom": 6, "magnetic_order_without_4f_moments": "ferromagnetic", "kind_of_order_is_decided_in_this_method": false}, "notes_on_the_results": {"notes": ["The plasma frequency is 2.78 eV in the ab plane and 0.36 along c, with a root mean square of 2.28.", "The resistivity times λ is 37.8 × 10⁻¹⁶ Ω m² in the ab plane and 1600 along c, with a harmonic mean of 56.1. A product of over 999 isn't given as a value, since it is only rough, and the k-mesh's noise can make it far too low.", "The mean plasma frequency is 2.28 eV for the majority spin and 0.00 eV for the minority spin, which add in squares. In these sums the two spins have 0.08 and 0.00 states per eV and atom. With one relaxation time, the current's spin polarisation is 100%, in favour of the majority spin.", "The remaining notes are on the crystal's structure and ground state.", "The magnetic order is undecided, since the lowest states are too close to rank with confidence.", "The Mn ions lie on a symmetry axis and, by a rough count from the net moment, may have their d level partly filled, and no run started from a Jahn–Teller distortion that alternates from ion to ion. So r²SCAN+U could have missed a gap that needs such a distortion, or an order of the orbitals or charges.", "The crystal comes out as a metal with its U, which suits insulators: a U favours moments, and an order of charges or orbitals that would open a gap can be missed."]}, "run_times": {"this_property": ["Our DFT code, r²SCAN+U single point with band energies, 5 runs (12 atoms, 784 k-points, spin-polarised): from 19 s (bands at 65 k-points) to 56 s (bands at 320 k-points) on 16 vCPUs (AMD EPYC), summing to 3.2 min.", "BoltzTraP2, band interpolation and Boltzmann transport, 3 runs (12 atoms, 3 bands): from 3 s (65 irreducible k-points) to 4 s (302 irreducible k-points) on 4 vCPUs (AMD EPYC), summing to 10 s.", "Together these used 52 vCPU-minutes."]}}